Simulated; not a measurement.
{"formula": "Ni6Ge5", "space_group": "C2/m", "property": "electric field gradients and quadrupole couplings", "method": {"name": "r²SCAN", "program": "our DFT code", "known_error": "In our tests on 74 crystals, 83 quadrupole couplings of various elements lay typically 10% from the measured ones, and within 25% four times in five, though small ones can be far off."}, "notes": ["The gradients are for atoms at rest. Vzz is the tensor's principal value of largest size. A coupling is the size of eQVzz/h, for the isotope's tabulated quadrupole moment Q (Stone, IAEA, INDC(NDS)-0833, 2021). A site's number counts its element's sites in the structure's order."], "caution": "Some of these results are doubtful; see the notes after them.", "values": {"sites": {"Ni1": {"Vzz_1e21_V_per_m2": -2.86, "asymmetry": 0.38, "isotope": "61Ni", "quadrupole_coupling_size_MHz": 11.2, "highest_NQR_line_MHz": 5.74}, "Ni2": {"Vzz_1e21_V_per_m2": 2.75, "asymmetry": 0.68, "isotope": "61Ni", "quadrupole_coupling_size_MHz": 10.8, "highest_NQR_line_MHz": 5.78}, "Ni3": {"Vzz_1e21_V_per_m2": 2.58, "asymmetry": 0.59, "isotope": "61Ni", "quadrupole_coupling_size_MHz": 10.1, "highest_NQR_line_MHz": 5.35}, "Ni4": {"Vzz_1e21_V_per_m2": 1.71, "asymmetry": 0.97, "isotope": "61Ni", "quadrupole_coupling_size_MHz": 6.7, "highest_NQR_line_MHz": 3.84}, "Ni5": {"Vzz_1e21_V_per_m2": 1.83, "asymmetry": 0.73, "isotope": "61Ni", "quadrupole_coupling_size_MHz": 7.15, "highest_NQR_line_MHz": 3.88}, "Ge1": {"Vzz_1e21_V_per_m2": -12.7, "asymmetry": 0.38, "Vzz_axis": "along b", "isotope": "73Ge", "quadrupole_coupling_size_MHz": 60.0, "highest_NQR_line_MHz": 9.88}, "Ge2": {"Vzz_1e21_V_per_m2": 10.0, "asymmetry": 0.71, "Vzz_axis": "at 79° to its shortest bond (to Ni)", "isotope": "73Ge", "quadrupole_coupling_size_MHz": 47.6, "highest_NQR_line_MHz": 7.6}, "Ge3": {"Vzz_1e21_V_per_m2": -8.85, "asymmetry": 0.17, "Vzz_axis": "towards a neighbouring Ni", "isotope": "73Ge", "quadrupole_coupling_size_MHz": 41.9, "highest_NQR_line_MHz": 6.97}, "Ge4": {"Vzz_1e21_V_per_m2": 11.0, "asymmetry": 0.31, "Vzz_axis": "at 59° to its shortest bond (to Ni)", "isotope": "73Ge", "quadrupole_coupling_size_MHz": 52.3, "highest_NQR_line_MHz": 8.65}}}, "structure": {"cell": {"a": 10.048, "b": 7.65, "c": 7.499, "beta": 105.35}, "sites": [["Ni", "4e", 0.25, 0.25, 0], ["Ni", "4g", 0, 0.2479, 0], ["Ni", "4i", 0.1061, 0, 0.4551], ["Ni", "4i", 0.4736, 0, 0.248], ["Ni", "8j", 0.196, 0.2739, 0.321], ["Ge", "4i", 0.1403, 0, 0.1251], ["Ge", "4i", 0.3478, 0, 0.9062], ["Ge", "4i", 0.3426, 0, 0.4709], ["Ge", "8j", 0.0688, 0.2014, 0.7085]], "relaxed_in": "r²SCAN", "starting_structure": "a guess, made by putting other elements into another crystal's structure, and relaxing or resizing it with learned potentials"}, "ground_state": {"method": "r²SCAN", "program": "our DFT code", "energy_above_hull_meV_per_atom": 69, "magnetic_order": "none"}, "notes_on_the_results": {"notes": ["By Löwdin's projections, Ge1's p orbital along the axis of Vzz holds 1.14 electrons, and the two across it 0.89 each on average; Ge2's p orbital along the axis of Vzz holds 0.92 electrons, and the two across it 1.09 each on average; Ge4's p orbital along the axis of Vzz holds 0.81 electrons, and the two across it 1.05 each on average. These counts move charge from anions to cations, so they compare only between sites with like neighbours, and to about 0.03 electron. In our tests such counts followed large changes of a gradient, but not always those of about 10%.", "The gradient at Ni1, Ni2, Ni3, Ni4 and Ni5 is less sure than the known error says. In our repeats of gradients over 0.3 × 10²¹ V/m² that passed our other checks, our DFT code's and VASP's sizes differed by over a quarter at 17 of 48 sites of Ni and 12 of 44 of Ir, against 4% of all others.", "At Ni1, Ni2, Ni3, Ni4 and Ni5, a coarser mesh of k-points may change the gradient by up to a quarter, or by 0.04 × 10²¹ V/m² where it is small.", "Where the asymmetry is near 1, Vzz's sign and axis say little."]}, "run_times": {"this_property": ["Our DFT code, r²SCAN single point with electric field gradients, 2 runs (22 atoms): 62 s (384 k-points) and 89 s (700 k-points) on 16 vCPUs (AMD EPYC).", "Our DFT code, r²SCAN single point (22 atoms, 384 k-points): 80 s on 16 vCPUs (AMD EPYC).", "Together these used 62 vCPU-minutes."]}}